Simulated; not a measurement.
{"formula": "Sn3VBr8", "space_group": "R-3m", "property": "magnetic ground state among collinear orders", "method": {"name": "r²SCAN+U+rVV10 (U = 1 eV on V)", "program": "dft", "known_error": "On oxides and halides with a U in our tests, it told rightly whether a magnet has a net moment or is an antiferromagnet in 158 of 184, missed measured ordered moments by 0.3 μB on average, and gave an order to 10 of 11 that really have none. Its competing phases and elements may have used any of our builds. Put on one zero, their energies agreed within 0.13 meV per atom in nine of ten, but about one magnetic run in fifty ended in another state."}, "notes": ["The moments are spins alone, and a site's is that within a sphere whose radius is about 0.4 of its atom's shortest bond.", "The values with spin–orbit coupling rest on a further run, with no atom moved and the spins started along c. All the others leave it out.", "In our tests on five chlorides and bromides, the gap in r²SCAN with a U was up to 1.5 eV too narrow."], "caution": "Some of these results are doubtful; see the notes after them.", "values": {"magnetic_order": "antiferromagnetic", "kind_of_order_is_decided_in_this_method": true, "net_moment_μB_per_formula_unit": 0.0, "site_moments_μB": {"V": [2.61, -2.61]}, "with_spin_orbit": {"sizes_of_spin_moments_μB": {"V": 2.61}}, "without_it_on_the_same_k_points": {"sizes_of_spin_moments_μB": {"V": 2.61}}, "list_of_orders": [{"order": "the ground state's order (spins opposed in 2/3 of the V–V pairs at 7.97 Å)", "energy_meV_per_magnetic_atom": -0.5}, {"order": "spins opposed in 1/3 of the V–V pairs at 7.97 Å", "energy_meV_per_magnetic_atom": -0.5}, {"order": "spins opposed in all of the V–V pairs at 7.97 Å", "energy_meV_per_magnetic_atom": -0.4}, {"order": "parallel spins", "energy_meV_per_magnetic_atom": 0}]}, "structure": {"cell": {"a": 8.4, "c": 18.975}, "sites": [["Sn", "9d", 0.5, 0, 0.5], ["V", "3b", 0, 0, 0.5], ["Br", "6c", 0, 0, 0.2562], ["Br", "18h", 0.1505, 0.8495, 0.5825]], "relaxed_in": "r²SCAN+U+rVV10 (U = 1 eV on V)", "starting_structure": "a calculated one from the Alexandria database"}, "ground_state": {"method": "r²SCAN+U+rVV10", "program": "dft", "energy_above_hull_meV_per_atom": 57}, "notes_on_the_results": {"notes": ["By their coarse meshes of k-points, the list's energies can be several meV off.", "Spins are opposed in 2/3 of the V–V pairs at 7.97 Å and in 2/3 at 8.40 Å. The spins form alternating (012) layers, 5.8 Å apart. With its spins parallel, the net moment is 3.00 μB per formula unit, which counts the spin outside the spheres too. The spins lie 8.0 Å or more apart and hardly couple, so they would be paramagnetic at all but the lowest temperatures.", "This is the lowest state found from nine collinear starts. The list's distances and energies, per V, are from rougher runs with fewer k-points, on the structure relaxed from parallel spins. With the full k-points, and relaxed only where that promised a gain, this state lies 0.5 meV per V below parallel spins. Relaxing this order promised next to no gain, so its structure is the one to which the parallel start relaxed. The list leaves out the state without moments, which lies at +3239."]}}